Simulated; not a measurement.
{"formula": "Y4AuGe8", "space_group": "Pmm2", "property": "Bader charges", "method": {"name": "r²SCAN, with Bader's analysis of the density", "program": "our DFT code", "known_error": "In our tests on over 100 crystals, our DFT code's and VASP's mean charges of an element differed by 0.01 e in the median, and by about 0.3 e at most, in perchlorates, where our DFT code's match a calculation with all the electrons."}, "notes": ["Sites are numbered by element in the order of the structure's list, and are given only where an element's atoms differ by 0.05 e or more.", "A Bader charge is not an oxidation state: in a salt it's usually smaller, and in an alloy it also counts how the atoms share the space.", "Our own script averages the atoms' charges, and gives any maximum of the density on a bond between two like atoms of a non-metal or metalloid to those atoms.", "Electrons between the atoms, as in an electride, count as an atom's unless the density has a maximum there.", "The values leave out spin–orbit coupling."], "values": {"mean_charges_e": {"Y": 1.67, "Au": -1.14, "Ge": -0.69}, "charges_of_unlike_sites_e": {"Y1": 1.67, "Y2": 1.62, "Y3": 1.64, "Y4": 1.74, "Ge1": -0.66, "Ge2": -0.86, "Ge3": -0.96, "Ge4": -0.23, "Ge5": -0.84, "Ge6": -0.23, "Ge7": -1.07, "Ge8": -0.66}, "mean_basin_volumes_Å3": {"Y": 15.8, "Au": 24.0, "Ge": 23.4}}, "structure": {"cell": {"a": 3.929, "b": 4.049, "c": 17.233}, "sites": [["Y", "1a", 0, 0, 0], ["Y", "1b", 0, 0.5, 0.4762], ["Y", "1c", 0.5, 0, 0.2028], ["Y", "1d", 0.5, 0.5, 0.6835], ["Au", "1a", 0, 0, 0.7612], ["Ge", "1a", 0, 0, 0.3441], ["Ge", "1a", 0, 0, 0.6163], ["Ge", "1b", 0, 0.5, 0.1492], ["Ge", "1b", 0, 0.5, 0.8622], ["Ge", "1c", 0.5, 0, 0.527], ["Ge", "1c", 0.5, 0, 0.8632], ["Ge", "1d", 0.5, 0.5, 0.0565], ["Ge", "1d", 0.5, 0.5, 0.3354]], "relaxed_in": "r²SCAN", "starting_structure": "a calculated one from the Alexandria database"}, "ground_state": {"method": "r²SCAN", "program": "our DFT code", "energy_above_hull_meV_per_atom": 68, "magnetic_order": "none"}, "run_times": {"this_property": ["Our DFT code, r²SCAN single point with Bader charges (13 atoms, 324 k-points): 12 s on 16 vCPUs (AMD EPYC)."]}}